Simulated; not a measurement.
{"material": "amorphous Ho₀.₉Ga₀.₁O₁.₅ on 3C-SiC", "family": "amorphous insulators on silicon, germanium and other cubic channels", "design": {"channel": "3C-SiC", "host": "Ho", "guest": "Ga", "share": 0.1, "nitrogen": 0}, "what": "one periodic stack of partly crystallised Ho₀.₉Ga₀.₁O₁.₅ and 3C-SiC(001), with two interfaces", "formula": "Ga3Ho27C60O65Si70", "method": "A stack is periodic, with two abrupt interfaces on 3C-SiC(001), and has no native oxide, interlayer, hydrogen or fixed charge. Both of the channel's faces end in Si. The insulator has just enough extra anions to take the electrons of the faces' cut bonds. The insulator was melted and quenched between the faces by the learned potential PET-MAD, with every mass set to 25 u, under restraints that keep the channel whole, its back bonds free of anions, the anions apart and the film unpolarised. Then r²SCAN relaxed it for up to about eight steps at one k-point, with the channel's inner planes held, and lined up the two sides by the potentials at their atoms. The insulator's edges are medians over 6 cells of the glass alone, which PET-MAD quenched and r²SCAN relaxed. They are from PBE0 with 1/ε∞ of exact exchange, in one snapshot of PET-MAD's zero-point and 300 K vibrations. The channel's edges are HSE06's at r²SCAN's lattice, with the valence edge raised as spin–orbit coupling raises r²SCAN's. The code is our DFT code, but for the channel's lattice and spin–orbit shift and the glass's ε∞, which are VASP's.", "check_against_measurements": {"summary": "This method failed its check, against internal photoemission from one group on 12 channels and photoemission from seven groups on silicon. Between channels, a change in the insulator's conduction edge over the channel's valence edge was 0.68 eV off (root mean square), where 0.5 was allowed and predicting no change gives 0.70. A change of insulator was 0.69 eV off for electrons, against 0.64, and 0.87 for holes, against 0.92. Without silica, both were about twice as far off as predicting no change. Against internal photoemission, the conduction edges of insulators other than silica lay 0.5 eV too low on silicon, on average, and 0.5 eV too high on germanium. Barriers for holes were 0.7 eV too high on average, and Al₂O₃'s and HfO₂'s on silicon 0.9 to 2.3 eV too high. Nine of the alloy channels weren't compared, SiGe among them. The channel's gap, which the barrier for electrons subtracts, is unchecked, as are the density, the permittivity and the bonds.", "properties": {}}, "known_limit": "Where our DFT code holds a lanthanide's 4f shell in the core, it uses pslibrary's PAW files with an added f projector. That projector was set by agreement with VASP, so a repeat in VASP isn't wholly independent.", "caveats": ["The potential feels no long-range field, and it sets where the ions near the interface end up, and so the interface's dipole. Melting eight pairs again in r²SCAN moved their mean barriers by up to 0.7 eV, and the standard errors leave that out.", "A stack has a gap if r²SCAN gives it over 0.3 eV at its one k-point. The others are averaged in, and the mean is unsound if they are the majority.", "The learned potential treated Ho as Y. DFT has Ho with its 4f shell in the core, so the edges leave out any 4f levels.", "By our own rule, a cell is partly crystallised if its cations' strongest Bragg peak is over half a perfect crystal's. Glassy ones have 0.15 to 0.4 of it, and some lie between.", "The hybrid's gaps of these glasses can miss those of real films by about 2 eV either way. Silica's is 9.9 eV against a measured 8.9 (Afanas'ev and Stesmans, 2000)."], "this_stack": {"electron_barrier_ev": 2.471, "hole_barrier_ev": 0.824, "r2scan_gap_at_one_k_point_ev": 2.529}, "mean_of_all_stacks": {"electron_barrier_ev": 2.491, "hole_barrier_ev": 0.804, "percent_with_a_gap": 100.0}, "partly_crystallised": true, "strongest_bragg_peak_of_the_cations": 0.529, "mean_atom_of_the_channel_faces": {"bonds_to_insulator_anions": 2.05, "bonds_to_insulator_cations": 0.0, "bonds_along_the_face": 0.0, "share_with_under_four_bonds": 0.0}, "largest_force_left_ev_angstrom": 0.085, "quench_ps": 13.8, "structure_from_learned_potential": {"lattice_angstrom": [[8.708, 4.354, 0.0], [-4.354, 8.708, 0.0], [0.0, 0.0, 28.725]], "sites_fractional": [["Si", 0.9962, 0.9988, 0.4678], ["Si", 0.2909, 0.0961, 0.4453], ["Si", 0.2072, 0.4022, 0.4486], ["Si", 0.4825, 0.4926, 0.4486], ["Si", 0.4073, 0.8043, 0.4489], ["Si", 0.6845, 0.8981, 0.4496], ["Si", 0.5705, 0.1995, 0.459], ["Si", 0.9261, 0.3059, 0.4604], ["Si", 0.7661, 0.5991, 0.4598], ["Si", 0.1245, 0.7044, 0.4574], ["C", 0.2481, 0.2512, 0.4123], ["C", 0.351, 0.9484, 0.412], ["C", 0.447, 0.6487, 0.4141], ["C", 0.5441, 0.3441, 0.4157], ["C", 0.6422, 0.0569, 0.4184], ["C", 0.7427, 0.7448, 0.4171], ["C", 0.8488, 0.4527, 0.4234], ["C", 0.9502, 0.1489, 0.4225], ["C", 0.0477, 0.8499, 0.4224], ["C", 0.1542, 0.5553, 0.4159], ["Si", 0.0939, 0.1978, 0.3788], ["Si", 0.1939, 0.8983, 0.3789], ["Si", 0.2984, 0.6011, 0.3766], ["Si", 0.3989, 0.2984, 0.3763], ["Si", 0.5003, 0.0023, 0.377], ["Si", 0.5986, 0.6975, 0.3772], ["Si", 0.7007, 0.3977, 0.3805], ["Si", 0.8002, 0.1027, 0.3817], ["Si", 0.9005, 0.7985, 0.3813], ["Si", 0.998, 0.5033, 0.3806], ["C", 0.15, 0.05, 0.341], ["C", 0.45, 0.15, 0.341], ["C", 0.35, 0.45, 0.341], ["C", 0.65, 0.55, 0.341], ["C", 0.55, 0.85, 0.341], ["C", 0.85, 0.95, 0.341], ["C", 0.75, 0.25, 0.341], ["C", 0.05, 0.35, 0.341], ["C", 0.95, 0.65, 0.341], ["C", 0.25, 0.75, 0.341], ["Si", 0.0, 0.0, 0.3032], ["Si", 0.3, 0.1, 0.3032], ["Si", 0.2, 0.4, 0.3032], ["Si", 0.5, 0.5, 0.3032], ["Si", 0.4, 0.8, 0.3032], ["Si", 0.7, 0.9, 0.3032], ["Si", 0.6, 0.2, 0.3032], ["Si", 0.9, 0.3, 0.3032], ["Si", 0.8, 0.6, 0.3032], ["Si", 0.1, 0.7, 0.3032], ["C", 0.25, 0.25, 0.2653], ["C", 0.35, 0.95, 0.2653], ["C", 0.45, 0.65, 0.2653], ["C", 0.55, 0.35, 0.2653], ["C", 0.65, 0.05, 0.2653], ["C", 0.75, 0.75, 0.2653], ["C", 0.85, 0.45, 0.2653], ["C", 0.95, 0.15, 0.2653], ["C", 0.05, 0.85, 0.2653], ["C", 0.15, 0.55, 0.2653], ["Si", 0.1, 0.2, 0.2274], ["Si", 0.2, 0.9, 0.2274], ["Si", 0.3, 0.6, 0.2274], ["Si", 0.4, 0.3, 0.2274], ["Si", 0.5, 1.0, 0.2274], ["Si", 0.6, 0.7, 0.2274], ["Si", 0.7, 0.4, 0.2274], ["Si", 0.8, 0.1, 0.2274], ["Si", 0.9, 0.8, 0.2274], ["Si", 1.0, 0.5, 0.2274], ["C", 0.15, 0.05, 0.1895], ["C", 0.45, 0.15, 0.1895], ["C", 0.35, 0.45, 0.1895], ["C", 0.65, 0.55, 0.1895], ["C", 0.55, 0.85, 0.1895], ["C", 0.85, 0.95, 0.1895], ["C", 0.75, 0.25, 0.1895], ["C", 0.05, 0.35, 0.1895], ["C", 0.95, 0.65, 0.1895], ["C", 0.25, 0.75, 0.1895], ["Si", 0.0, 0.0, 0.1516], ["Si", 0.3, 0.1, 0.1516], ["Si", 0.2, 0.4, 0.1516], ["Si", 0.5, 0.5, 0.1516], ["Si", 0.4, 0.8, 0.1516], ["Si", 0.7, 0.9, 0.1516], ["Si", 0.6, 0.2, 0.1516], ["Si", 0.9, 0.3, 0.1516], ["Si", 0.8, 0.6, 0.1516], ["Si", 0.1, 0.7, 0.1516], ["C", 0.25, 0.25, 0.1137], ["C", 0.35, 0.95, 0.1137], ["C", 0.45, 0.65, 0.1137], ["C", 0.55, 0.35, 0.1137], ["C", 0.65, 0.05, 0.1137], ["C", 0.75, 0.75, 0.1137], ["C", 0.85, 0.45, 0.1137], ["C", 0.95, 0.15, 0.1137], ["C", 0.05, 0.85, 0.1137], ["C", 0.15, 0.55, 0.1137], ["Si", 0.0999, 0.201, 0.0776], ["Si", 0.2013, 0.9006, 0.0759], ["Si", 0.3036, 0.6036, 0.0745], ["Si", 0.3989, 0.3045, 0.0776], ["Si", 0.5003, 0.0011, 0.0766], ["Si", 0.5999, 0.7001, 0.0722], ["Si", 0.6994, 0.402, 0.0754], ["Si", 0.8016, 0.0986, 0.0782], ["Si", 0.8973, 0.7973, 0.0749], ["Si", 0.9979, 0.5016, 0.0754], ["C", 0.1484, 0.0533, 0.0393], ["C", 0.4475, 0.1565, 0.041], ["C", 0.3521, 0.45, 0.0377], ["C", 0.6463, 0.5451, 0.0316], ["C", 0.5547, 0.8584, 0.0357], ["C", 0.8529, 0.9536, 0.0397], ["C", 0.7539, 0.2463, 0.0407], ["C", 0.0526, 0.3495, 0.0391], ["C", 0.9433, 0.6474, 0.0335], ["C", 0.2561, 0.7561, 0.0344], ["Si", 0.002, 0.9946, 0.0027], ["Si", 0.2955, 0.1182, 0.0048], ["Si", 0.2, 0.4091, 0.0025], ["Si", 0.4961, 0.4733, 0.9932], ["Si", 0.4031, 0.8385, 0.9952], ["Si", 0.7064, 0.9252, 0.9991], ["Si", 0.6009, 0.1993, 0.006], ["Si", 0.9062, 0.2844, 0.0045], ["Si", 0.7992, 0.5672, 0.9905], ["Si", 0.0997, 0.7024, 0.001], ["Ho", 0.2186, 0.1971, 0.6566], ["O", 0.7787, 0.8636, 0.9546], ["O", 0.1922, 0.305, 0.5784], ["O", 0.6138, 0.5342, 0.4798], ["O", 0.5009, 0.4391, 0.5732], ["O", 0.6414, 0.0668, 0.9758], ["Ho", 0.396, 0.2469, 0.5549], ["Ho", 0.8593, 0.7311, 0.7748], ["O", 0.7389, 0.3038, 0.6923], ["O", 0.4844, 0.2453, 0.7831], ["O", 0.9104, 0.0142, 0.7093], ["O", 0.8593, 0.269, 0.5094], ["O", 0.5458, 0.8466, 0.4795], ["O", 0.8623, 0.6989, 0.6961], ["O", 0.3933, 0.0135, 0.5702], ["Ho", 0.6386, 0.8358, 0.895], ["O", 0.2402, 0.2593, 0.974], ["O", 0.6005, 0.5241, 0.7323], ["Ho", 0.6374, 0.7323, 0.6883], ["Ho", 0.4837, 0.2938, 0.8612], ["Ho", 0.8366, 0.8276, 0.5529], ["O", 0.7994, 0.6338, 0.5142], ["O", 0.6448, 0.7884, 0.7661], ["Ho", 0.8459, 0.529, 0.8744], ["O", 0.1108, 0.0287, 0.6167], ["Ho", 0.1332, 0.4835, 0.8159], ["O", 0.57, 0.9558, 0.6934], ["O", 0.9952, 0.9923, 0.5276], ["O", 0.2432, 0.8748, 0.8823], ["O", 0.323, 0.3635, 0.7046], ["Ho", 0.4917, 0.6011, 0.7979], ["Ho", 0.1113, 0.5478, 0.5717], ["O", 0.9193, 0.4206, 0.5836], ["O", 0.8172, 0.7523, 0.8528], ["O", 0.9035, 0.515, 0.7889], ["Ho", 0.9848, 0.1975, 0.5758], ["Ho", 0.8913, 0.4765, 0.6582], ["O", 0.1493, 0.5543, 0.9736], ["O", 0.0877, 0.6366, 0.8712], ["Ho", 0.5405, 0.4026, 0.664], ["O", 0.865, 0.4135, 0.9719], ["Ho", 0.0217, 0.8498, 0.8739], ["O", 0.0985, 0.5437, 0.6475], ["O", 0.4205, 0.5153, 0.9466], ["O", 0.4611, 0.7751, 0.9483], ["Ho", 0.4928, 0.6582, 0.5849], ["Ho", 0.2348, 0.8699, 0.7588], ["Ho", 0.2604, 0.5878, 0.6924], ["Ho", 0.0102, 0.857, 0.6617], ["O", 0.0551, 0.8527, 0.9722], ["Ho", 0.7209, 0.4261, 0.55], ["O", 0.1678, 0.0508, 0.4787], ["O", 0.3461, 0.4436, 0.4797], ["O", 0.8168, 0.9358, 0.4805], ["O", 0.3404, 0.9869, 0.9741], ["Ho", 0.2014, 0.9014, 0.5598], ["O", 0.787, 0.1037, 0.6128], ["Ho", 0.0997, 0.2058, 0.9001], ["O", 0.6503, 0.4454, 0.8385], ["O", 0.2736, 0.7673, 0.4799], ["O", 0.3901, 0.9689, 0.7966], ["O", 0.7747, 0.1534, 0.7833], ["O", 0.4859, 0.7283, 0.8562], ["O", 0.2268, 0.0883, 0.7256], ["Ga", 0.3087, 0.239, 0.7563], ["O", 0.032, 0.8723, 0.7914], ["O", 0.2836, 0.6972, 0.5744], ["O", 0.2748, 0.6383, 0.7687], ["O", 0.4486, 0.2171, 0.6315], ["O", 0.052, 0.6599, 0.5039], ["O", 0.9609, 0.143, 0.9731], ["O", 0.9988, 0.2637, 0.6581], ["O", 0.5589, 0.036, 0.8676], ["O", 0.3036, 0.1698, 0.8749], ["Ho", 0.9899, 0.1027, 0.7825], ["Ho", 0.725, 0.3663, 0.7702], ["O", 0.1997, 0.8033, 0.6898], ["O", 0.6964, 0.5333, 0.6255], ["O", 0.3479, 0.4722, 0.846], ["Ho", 0.3173, 0.6552, 0.8978], ["Ga", 0.3721, 0.9944, 0.8604], ["Ga", 0.848, 0.155, 0.6731], ["O", 0.4182, 0.1419, 0.4777], ["O", 0.9925, 0.0659, 0.8594], ["O", 0.0058, 0.3747, 0.8718], ["O", 0.653, 0.819, 0.6006], ["Ho", 0.5675, 0.0232, 0.6223], ["O", 0.7547, 0.614, 0.9393], ["O", 0.0792, 0.3591, 0.4811], ["O", 0.0031, 0.7645, 0.5922], ["Ho", 0.5921, 0.0165, 0.7691], ["O", 0.1459, 0.2764, 0.7875], ["O", 0.5628, 0.3264, 0.9725], ["O", 0.6078, 0.2537, 0.5103], ["O", 0.452, 0.6245, 0.6577]]}, "structure_after_r2scan": {"lattice_angstrom": [[8.708, 4.354, 0.0], [-4.354, 8.708, 0.0], [0.0, 0.0, 28.725]], "sites_fractional": [["Si", 0.9995, 0.996, 0.4684], ["Si", 0.293, 0.0971, 0.446], ["Si", 0.2084, 0.4021, 0.449], ["Si", 0.4835, 0.4934, 0.4491], ["Si", 0.4089, 0.8048, 0.4489], ["Si", 0.6877, 0.8977, 0.4505], ["Si", 0.573, 0.1992, 0.4588], ["Si", 0.928, 0.3022, 0.4611], ["Si", 0.7671, 0.5938, 0.4599], ["Si", 0.1249, 0.706, 0.4584], ["C", 0.2492, 0.2515, 0.4126], ["C", 0.3519, 0.9492, 0.4123], ["C", 0.4476, 0.649, 0.4142], ["C", 0.5446, 0.3446, 0.4159], ["C", 0.6442, 0.0561, 0.4186], ["C", 0.7443, 0.7432, 0.4177], ["C", 0.8484, 0.4496, 0.4236], ["C", 0.9516, 0.1477, 0.4226], ["C", 0.0489, 0.8492, 0.4225], ["C", 0.1541, 0.5558, 0.4168], ["Si", 0.0948, 0.1977, 0.3793], ["Si", 0.195, 0.8984, 0.3793], ["Si", 0.2983, 0.6014, 0.3771], ["Si", 0.3994, 0.2985, 0.3766], ["Si", 0.5011, 0.0026, 0.3774], ["Si", 0.5995, 0.6974, 0.3777], ["Si", 0.7006, 0.3973, 0.3807], ["Si", 0.8014, 0.1024, 0.382], ["Si", 0.9011, 0.7981, 0.3817], ["Si", 0.9983, 0.5027, 0.3811], ["C", 0.15, 0.05, 0.341], ["C", 0.45, 0.15, 0.341], ["C", 0.35, 0.45, 0.341], ["C", 0.65, 0.55, 0.341], ["C", 0.55, 0.85, 0.341], ["C", 0.85, 0.95, 0.341], ["C", 0.75, 0.25, 0.341], ["C", 0.05, 0.35, 0.341], ["C", 0.95, 0.65, 0.341], ["C", 0.25, 0.75, 0.341], ["Si", 0.0, 0.0, 0.3032], ["Si", 0.3, 0.1, 0.3032], ["Si", 0.2, 0.4, 0.3032], ["Si", 0.5, 0.5, 0.3032], ["Si", 0.4, 0.8, 0.3032], ["Si", 0.7, 0.9, 0.3032], ["Si", 0.6, 0.2, 0.3032], ["Si", 0.9, 0.3, 0.3032], ["Si", 0.8, 0.6, 0.3032], ["Si", 0.1, 0.7, 0.3032], ["C", 0.25, 0.25, 0.2653], ["C", 0.35, 0.95, 0.2653], ["C", 0.45, 0.65, 0.2653], ["C", 0.55, 0.35, 0.2653], ["C", 0.65, 0.05, 0.2653], ["C", 0.75, 0.75, 0.2653], ["C", 0.85, 0.45, 0.2653], ["C", 0.95, 0.15, 0.2653], ["C", 0.05, 0.85, 0.2653], ["C", 0.15, 0.55, 0.2653], ["Si", 0.1, 0.2, 0.2274], ["Si", 0.2, 0.9, 0.2274], ["Si", 0.3, 0.6, 0.2274], ["Si", 0.4, 0.3, 0.2274], ["Si", 0.5, 1.0, 0.2274], ["Si", 0.6, 0.7, 0.2274], ["Si", 0.7, 0.4, 0.2274], ["Si", 0.8, 0.1, 0.2274], ["Si", 0.9, 0.8, 0.2274], ["Si", 1.0, 0.5, 0.2274], ["C", 0.15, 0.05, 0.1895], ["C", 0.45, 0.15, 0.1895], ["C", 0.35, 0.45, 0.1895], ["C", 0.65, 0.55, 0.1895], ["C", 0.55, 0.85, 0.1895], ["C", 0.85, 0.95, 0.1895], ["C", 0.75, 0.25, 0.1895], ["C", 0.05, 0.35, 0.1895], ["C", 0.95, 0.65, 0.1895], ["C", 0.25, 0.75, 0.1895], ["Si", 0.0, 0.0, 0.1516], ["Si", 0.3, 0.1, 0.1516], ["Si", 0.2, 0.4, 0.1516], ["Si", 0.5, 0.5, 0.1516], ["Si", 0.4, 0.8, 0.1516], ["Si", 0.7, 0.9, 0.1516], ["Si", 0.6, 0.2, 0.1516], ["Si", 0.9, 0.3, 0.1516], ["Si", 0.8, 0.6, 0.1516], ["Si", 0.1, 0.7, 0.1516], ["C", 0.25, 0.25, 0.1137], ["C", 0.35, 0.95, 0.1137], ["C", 0.45, 0.65, 0.1137], ["C", 0.55, 0.35, 0.1137], ["C", 0.65, 0.05, 0.1137], ["C", 0.75, 0.75, 0.1137], ["C", 0.85, 0.45, 0.1137], ["C", 0.95, 0.15, 0.1137], ["C", 0.05, 0.85, 0.1137], ["C", 0.15, 0.55, 0.1137], ["Si", 0.1, 0.2004, 0.0772], ["Si", 0.202, 0.8998, 0.0754], ["Si", 0.3036, 0.6028, 0.0742], ["Si", 0.399, 0.3034, 0.0775], ["Si", 0.5002, 0.0004, 0.0762], ["Si", 0.6001, 0.6998, 0.0719], ["Si", 0.7001, 0.4016, 0.0748], ["Si", 0.8018, 0.0985, 0.0778], ["Si", 0.8973, 0.797, 0.0745], ["Si", 0.998, 0.5008, 0.0749], ["C", 0.1487, 0.0525, 0.0393], ["C", 0.4483, 0.1556, 0.041], ["C", 0.3516, 0.4484, 0.0383], ["C", 0.6473, 0.5454, 0.0312], ["C", 0.5536, 0.8574, 0.0354], ["C", 0.8528, 0.9533, 0.0396], ["C", 0.7546, 0.246, 0.0404], ["C", 0.0528, 0.3482, 0.0388], ["C", 0.9431, 0.6467, 0.0333], ["C", 0.2568, 0.7549, 0.0341], ["Si", 0.002, 0.9936, 0.0024], ["Si", 0.2965, 0.1165, 0.0048], ["Si", 0.2009, 0.4077, 0.002], ["Si", 0.4958, 0.4728, 0.9943], ["Si", 0.4044, 0.8363, 0.9938], ["Si", 0.7051, 0.9241, 0.9993], ["Si", 0.6015, 0.1989, 0.0058], ["Si", 0.9072, 0.2829, 0.0036], ["Si", 0.7997, 0.5669, 0.9893], ["Si", 0.1002, 0.7012, 0.0011], ["Ho", 0.2319, 0.1802, 0.6559], ["O", 0.7747, 0.8551, 0.9559], ["O", 0.204, 0.2901, 0.579], ["O", 0.6132, 0.5357, 0.4811], ["O", 0.5145, 0.4256, 0.5768], ["O", 0.6433, 0.0666, 0.9759], ["Ho", 0.4081, 0.234, 0.5569], ["Ho", 0.8723, 0.7123, 0.774], ["O", 0.7535, 0.2937, 0.6918], ["O", 0.4978, 0.232, 0.7816], ["O", 0.9211, 0.0015, 0.7082], ["O", 0.8673, 0.2601, 0.5107], ["O", 0.5475, 0.847, 0.4792], ["O", 0.8786, 0.6827, 0.6963], ["O", 0.4007, 0.0028, 0.571], ["Ho", 0.652, 0.8157, 0.8941], ["O", 0.2417, 0.257, 0.9738], ["O", 0.6162, 0.5101, 0.7323], ["Ho", 0.6548, 0.7136, 0.6879], ["Ho", 0.4994, 0.2749, 0.8572], ["Ho", 0.8549, 0.8092, 0.5512], ["O", 0.8096, 0.6163, 0.5143], ["O", 0.662, 0.7746, 0.7646], ["Ho", 0.8621, 0.5157, 0.874], ["O", 0.1208, 0.0138, 0.6173], ["Ho", 0.1481, 0.4678, 0.8161], ["O", 0.5899, 0.9386, 0.6909], ["O", 0.0037, 0.9809, 0.5283], ["O", 0.2549, 0.86, 0.8743], ["O", 0.3354, 0.3474, 0.7039], ["Ho", 0.5046, 0.5801, 0.7978], ["Ho", 0.1217, 0.5401, 0.5724], ["O", 0.9311, 0.4111, 0.5839], ["O", 0.8314, 0.7364, 0.8518], ["O", 0.9182, 0.4982, 0.7896], ["Ho", 0.9961, 0.1867, 0.5762], ["Ho", 0.9058, 0.4638, 0.6577], ["O", 0.1483, 0.553, 0.9742], ["O", 0.1, 0.6239, 0.8697], ["Ho", 0.5548, 0.3886, 0.6635], ["O", 0.8658, 0.4122, 0.9712], ["Ho", 0.0336, 0.838, 0.8696], ["O", 0.1143, 0.5293, 0.6471], ["O", 0.4178, 0.5194, 0.949], ["O", 0.4615, 0.7763, 0.9461], ["Ho", 0.5043, 0.6448, 0.5865], ["Ho", 0.2477, 0.8505, 0.7616], ["Ho", 0.2745, 0.5724, 0.6929], ["Ho", 0.0245, 0.8441, 0.6632], ["O", 0.0557, 0.8512, 0.9723], ["Ho", 0.7322, 0.4165, 0.5503], ["O", 0.1684, 0.0536, 0.4787], ["O", 0.3471, 0.4446, 0.4801], ["O", 0.8205, 0.9324, 0.4817], ["O", 0.3389, 0.985, 0.9739], ["Ho", 0.2108, 0.8883, 0.5603], ["O", 0.797, 0.0986, 0.6123], ["Ho", 0.1165, 0.1914, 0.8984], ["O", 0.6656, 0.4307, 0.8376], ["O", 0.2757, 0.7679, 0.4802], ["O", 0.4102, 0.958, 0.7929], ["O", 0.7897, 0.1406, 0.7819], ["O", 0.4988, 0.7117, 0.8546], ["O", 0.2327, 0.0718, 0.7256], ["Ga", 0.3201, 0.2217, 0.7553], ["O", 0.0406, 0.8579, 0.7901], ["O", 0.2958, 0.6857, 0.5747], ["O", 0.29, 0.6212, 0.7694], ["O", 0.4632, 0.2011, 0.6319], ["O", 0.056, 0.673, 0.507], ["O", 0.9622, 0.1412, 0.9726], ["O", 0.0134, 0.2506, 0.6574], ["O", 0.5757, 0.0167, 0.8663], ["O", 0.3205, 0.154, 0.874], ["Ho", 0.0043, 0.0885, 0.7804], ["Ho", 0.7418, 0.3534, 0.7697], ["O", 0.2087, 0.785, 0.6932], ["O", 0.7095, 0.5252, 0.6271], ["O", 0.3632, 0.4553, 0.8459], ["Ho", 0.3282, 0.6453, 0.8957], ["Ga", 0.3901, 0.9799, 0.8575], ["Ga", 0.8606, 0.1437, 0.6725], ["O", 0.421, 0.1421, 0.4784], ["O", 0.0097, 0.0548, 0.8569], ["O", 0.025, 0.3637, 0.8729], ["O", 0.6664, 0.806, 0.5971], ["Ho", 0.5846, 0.0084, 0.6204], ["O", 0.7593, 0.6088, 0.9368], ["O", 0.0796, 0.3617, 0.4815], ["O", 0.0153, 0.7506, 0.5944], ["Ho", 0.6118, 0.9993, 0.7655], ["O", 0.1592, 0.2612, 0.7878], ["O", 0.5618, 0.3268, 0.9729], ["O", 0.6149, 0.252, 0.5097], ["O", 0.4646, 0.6112, 0.6586]]}, "definitions": "The barrier for holes is the channel's valence edge less the insulator's, and that for electrons is the insulator's conduction edge less the channel's. By our own rule, the glass's valence edge passes over one filled level for every 20 anions, which in oxides usually puts it 0.2 to 0.7 eV under the highest, and with nitrogen can put it further. Its conduction edge passes over up to as many empty levels that are spread over fewer than ten atoms.", "run_times": ["r²SCAN and HSE06 on the channel's crystal in our DFT code (8 atoms): 9 s on 16 vCPUs (AMD EPYC).", "melt, quench and vibrations of the glass with PET-MAD, 6 runs (100 atoms): 1,534 to 1,810 s each on 4 vCPUs (AMD EPYC).", "r²SCAN relaxation of the glass in our DFT code, 6 runs (100 atoms): 187 to 495 s each on 16 vCPUs (AMD EPYC, Intel Xeon).", "levels of the glass in our DFT code, once with HSE06 and twice with dielectric-dependent PBE0, 6 runs (100 atoms): 275 to 605 s each on 16 vCPUs (AMD EPYC, Intel Xeon).", "melt and quench of the insulator on the channel with PET-MAD, 10 runs (225 atoms): 624 to 1,471 s each on 16 vCPUs (AMD EPYC, Intel Xeon).", "r²SCAN relaxation of the stack in our DFT code, 10 runs (225 atoms): 90 to 294 s each on 16 vCPUs (AMD EPYC, Intel Xeon)."]}